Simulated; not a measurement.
{"formula": "VPt2", "space_group": "Immm", "property": "phonon-limited electrical resistivity", "method": {"name": "An attempt at harmonic phonons and their coupling to the electrons by linear response in r²SCAN, without spin–orbit coupling, and then at the Boltzmann equation, whose result our own script scales to the converged plasma energy", "program": "dft", "known_error": "In our tests it gave 0.35 to 1.6 times the measured resistivities of 37 compounds, and typically 0.85 times."}, "notes": ["Spin–orbit coupling is left out, which may matter with Pt."], "caution": "Some of these results are doubtful; see the notes after them.", "values": {"resistivity_300K_microohm_cm": null}, "structure": {"cell": {"a": 2.73, "b": 3.823, "c": 8.363}, "sites": [["V", "2a", 0, 0, 0], ["Pt", "4i", 0, 0, 0.3383]], "relaxed_in": "r²SCAN", "starting_structure": "a measured one from the Crystallography Open Database"}, "ground_state": {"method": "r²SCAN", "program": "dft", "energy_above_hull_meV_per_atom": 0, "magnetic_order": "antiferromagnetic"}, "notes_on_the_results": {"notes": ["No value is given. The ground state has moments, which a run in PBEsol didn't keep, and this calculation is of the crystal without them.", "The run's numbers follow all the same. They may be far off.", "The DFT code relaxed the crystal again in r²SCAN, where its volume is 1.0% smaller. Linear response gave its harmonic phonons and their coupling to the electrons, on a mesh that stands for a supercell 11 Å wide. The electrons' smearing of 0.4 eV, with which the phonons were calculated, can hide a weak charge-density wave. For the sums over the Fermi surface, the phonons and their coupling were interpolated onto a much denser mesh.", "By the Boltzmann equation, phonons give a perfect crystal 14.6 μΩ cm at 300 K, as the inverse of its mean conductivity. It is 8.32 along a, 17.1 along b and 36.8 along c.", "Carriers, in r²SCAN: a plasma energy of 5.80 eV, 0.66 states per eV per atom at the Fermi level, and a root mean square speed of 0.53 × 10⁶ m/s. The plasma energy is a root mean square over directions. It is 7.86 along a, 5.15 along b and 3.57 along c.", "Scattering: λ = 0.42, and λ_tr = 0.47 with each collision counted by how much it turns the current. Half of λ_tr comes from phonons under 20.6 meV. The lifetime, by Drude's formula, is 9.96 fs.", "In μΩ cm, the resistivity is 1207 λ_tr over the square of the plasma energy in eV, times 0.95 for how fully 300 K excites the phonons, and times 0.91 for the rest: the current favours the states that scatter least, and the bands change within kT of the Fermi level. With only the temperature and the phonons' excitation changed, as in Ziman's formula, it rises by 0.368% per K at 300 K, and falls to 2.1 μΩ cm at 77 K, where that formula errs high. Half of the resistivity at 77 K comes from phonons under 15.1 meV.", "The mean free path, weighted by the current, is 7.26 nm. A square wire 8 nm wide along a, the best of three directions at right angles, would have 12.3 μΩ cm, if its walls scatter every electron diffusely. Wires in other directions may differ: in our two tests on cubic metals, they gave up to 7% more in NiAl, and about twice as much in ReO₃.", "By Drude's formula, the resistivity is scaled from the plasma energy on the Fermi surface's mesh to the converged one. The mean free path isn't scaled, and its change with the mesh isn't given. With an eighth of the points on the mesh for the Fermi surface, the resistivity comes out within 1%, and the wire's differs by under 1%. The full mesh's density of states is within 3% of the converged one. The phonons' own mesh wasn't refined. At q = (0, 0.5, 0.5) and q = (0.5, 0.5, 0) in the reciprocal axes of the cell that is given, where a distortion would double the primitive cell, the phonons are merely interpolated, so an instability there could be missed.", "The remaining notes are on the crystal's structure and ground state.", "Only some starts reach its moments, and DFT often gives such a metal moments that the real one lacks, so this one's may not be real."]}, "run_times": {"this_property": ["r²SCAN single point (3 atoms, 192 k-points): 4 s on 4 vCPUs (AMD EPYC).", "r²SCAN relaxation (3 atoms, 960 k-points, 6 steps): 12 s on 4 vCPUs (AMD EPYC).", "r²SCAN relaxation (3 atoms, 4,608 k-points, 5 steps): 17 s on 16 vCPUs (AMD EPYC).", "r²SCAN DFPT electron–phonon coupling with its ground state, Boltzmann resistivity and Eliashberg equations (3 atoms, 972 k-points, 36-point q-mesh, 18,432-point fine k- and q-mesh): 26 min on 60 vCPUs (AMD EPYC).", "Together these used 26 vCPU-hours."]}}